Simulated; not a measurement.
{"formula": "MnPtCuZn", "space_group": "F-43m", "property": "relaxed structure and formation energy", "method": {"name": "r²SCAN", "program": "our DFT code", "known_error": "On magnetic metals in our tests, it missed measured formation enthalpies by 0.08 eV per atom and volumes by 2% on average. Its competing phases and elements may have used any of our builds. Put on one zero, their energies agreed within 0.13 meV per atom in nine of ten, but about one magnetic run in fifty ended in another state."}, "notes": ["A learned potential took the relaxation's first steps, and DFT finished it. No distortion of lower symmetry was looked for, except any that an order of spins or orbitals brings, so the crystal may be unstable against one.", "The values with spin–orbit coupling rest on a further run, with no atom moved and the spins started along c. All the others leave it out. In our tests on six compounds, our DFT code and VASP differed by 0.01 eV per atom on average in the coupling's effect on the formation energy.", "The hull is built from a list of measured and predicted phases of these elements, in the same method. Most of those were relaxed by a learned potential and then loosely by DFT, which in a few left the potential's cell as it was.", "In our tests the cohesive energies of 22 transition metals missed by 0.4 eV per atom on average, and a compound carries its elements' errors in proportion.", "The states at the Fermi level are averaged over about 0.1 eV.", "Our list of phases has no other structure of this formula, so none was compared.", "r²SCAN can give a metal moments that are too large, or that the real one lacks, and can choose the wrong order."], "caution": "Some of these results are doubtful; see the notes after them.", "values": {"formation_energy_eV_per_atom": -0.398, "energy_above_hull_meV_per_atom": 45, "cohesive_energy_eV_per_atom": 3.97, "band_gap_eV": 0.0, "states_at_fermi_level_per_eV_per_atom": 0.32, "unenhanced_sommerfeld_coefficient_mJ_per_K2_per_mol_of_atoms": 0.76, "density_g_per_cm3": 11.37, "volume_Å3_per_atom": 13.83, "magnetic_order": "antiferromagnetic", "kind_of_order_is_decided_in_this_method": true, "net_moment_μB_per_formula_unit": 0.0, "formation_energy_with_spin_orbit_eV_per_atom": -0.384, "band_gap_with_spin_orbit_eV": 0.0, "states_at_fermi_level_with_spin_orbit_per_eV_per_atom": 0.33, "dimensions_of_bonding": 3, "is_polar": false, "nearest_neighbours_Å": {"Mn–Cu": 2.62, "Mn–Pt": 2.62, "Pt–Zn": 2.62}, "neighbours": {"Mn": "4 Pt at 2.62 Å, 4 Cu at 2.62 Å and 6 Zn at 3.02 Å", "Pt": "4 Mn at 2.62 Å, 4 Zn at 2.62 Å and 6 Cu at 3.02 Å", "Cu": "4 Mn at 2.62 Å, 4 Zn at 2.62 Å and 6 Pt at 3.02 Å", "Zn": "4 Pt at 2.62 Å, 4 Cu at 2.62 Å and 6 Mn at 3.02 Å"}, "lowest_mixture_of_other_formulas": [{"formula": "Cu3Zn", "space_group": "Pm-3m", "share_of_atoms": 0.333, "formation_energy_eV_per_atom": -0.076, "structure_is_by_analogy": true}, {"formula": "MnPt", "space_group": "P4/mmm", "share_of_atoms": 0.333, "formation_energy_eV_per_atom": -0.76, "structure_is_from": "the Materials Project"}, {"formula": "MnPtZn2", "space_group": "Pmmn", "share_of_atoms": 0.333, "formation_energy_eV_per_atom": -0.493, "structure_is_from": "OQMD"}], "energy_above_that_mixture_meV_per_atom": 45}, "structure": {"cell": {"a": 6.049}, "sites": [["Mn", "4a", 0, 0, 0], ["Pt", "4c", 0.25, 0.25, 0.25], ["Cu", "4d", 0.75, 0.75, 0.75], ["Zn", "4b", 0.5, 0.5, 0.5]], "relaxed_in": "r²SCAN", "before_relaxation": {"source": "a calculated one from the Open Quantum Materials Database", "space_group": "F-43m", "cell": {"a": 6.069}, "sites": [["Mn", "4a", 0, 0, 0], ["Pt", "4c", 0.25, 0.25, 0.25], ["Cu", "4d", 0.75, 0.75, 0.75], ["Zn", "4b", 0.5, 0.5, 0.5]]}}, "notes_on_the_results": {"notes": ["The formation energy is relative to antiferromagnetic δ-Mn (lower in r²SCAN than its usual form), fcc Pt, fcc Cu and hcp Zn.", "In its magnetic order, a distortion shifts atoms by up to 0.02 Å, which is averaged out in the structure that is given."]}, "run_times": {"relaxation_and_ground_state": ["The learned potential PET-OMat, first guess at the structure, which DFT may not use (4 atoms): 9 s on 4 vCPUs (AMD EPYC).", "Our DFT code, r²SCAN single point, 7 runs (spin-polarised): from 6 s (4 atoms, 6×6×6 k-mesh) to 27 s (8 atoms, 864 k-points) on 4 vCPUs (AMD EPYC), summing to 1.9 min.", "Our DFT code, r²SCAN single point (16 atoms, 256 k-points, spin-polarised, light settings): 15 s on 16 vCPUs (AMD EPYC).", "Our DFT code, r²SCAN relaxation (4 atoms, 9×9×9 k-mesh, spin-polarised, 5 steps): 16 s on 4 vCPUs (AMD EPYC).", "Our DFT code, r²SCAN relaxation, 3 runs (spin-polarised): from 13 s (4 atoms, 16×16×16 k-mesh, 5 steps) to 17 s (8 atoms, 864 k-points, 4 steps) on 16 vCPUs (AMD EPYC), summing to 43 s.", "Our DFT code, r²SCAN single point with band energies (8 atoms, 864 k-points, bands at 213 k-points, spin-polarised): 19 s on 16 vCPUs (AMD EPYC).", "Our DFT code, r²SCAN single point with density of states (8 atoms, 196 k-points, 1,568-point k-mesh for the density of states, spin-polarised): 14 s on 16 vCPUs (AMD EPYC).", "Our DFT code, r²SCAN+SOC single point with density of states (8 atoms, 196 k-points, 1,568-point k-mesh for the density of states): 63 s on 16 vCPUs (AMD EPYC).", "Together these used 50 vCPU-minutes."]}}